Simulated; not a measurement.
{"formula": "KI", "space_group": "Fm-3m", "property": "relaxed structure and formation energy", "method": {"name": "r²SCAN+rVV10", "program": "our DFT code", "known_error": "On compounds with a large volume per atom in our tests, it missed measured formation enthalpies by 0.06 eV per atom and volumes by 1.7% on average. Its competing phases and elements may have used one too. Put on one zero, their energies agreed within 0.13 meV per atom in nine of ten, but about one magnetic run in fifty ended in another state."}, "notes": ["A learned potential took the relaxation's first steps, and DFT finished it. No distortion of lower symmetry was looked for, except any that an order of spins or orbitals brings, so the crystal may be unstable against one.", "The values with spin–orbit coupling rest on a further run, with no atom moved. All the others leave it out. In our tests on six compounds, our DFT code and VASP differed by 0.01 eV per atom on average in the coupling's effect on the formation energy.", "The hull is built from a list of measured and predicted phases of these elements, in the same method. Most of those were relaxed by a learned potential and then loosely by DFT, which in a few left the potential's cell as it was.", "The formation energy is relative to bcc K and solid I₂.", "The gap of a halide in r²SCAN+rVV10 is typically 25 to 35% too narrow, by our tests.", "With spin–orbit coupling a gap in r²SCAN+rVV10 is usually too narrow, so it needn't be nearer the real one than the gap without."], "values": {"formation_energy_eV_per_atom": -1.694, "energy_above_hull_meV_per_atom": 0, "cohesive_energy_eV_per_atom": 2.88, "band_gap_eV": 4.58, "gap_is_direct": true, "least_direct_gap_eV": 4.58, "density_g_per_cm3": 3.21, "volume_Å3_per_atom": 42.97, "magnetic_order": "none", "formation_energy_with_spin_orbit_eV_per_atom": -1.68, "band_gap_with_spin_orbit_eV": 4.26, "least_direct_gap_with_spin_orbit_eV": 4.26, "dimensions_of_bonding": 3, "is_polar": false, "nearest_neighbours_Å": {"K–I": 3.5}, "neighbours": {"K": "6 I at 3.50 Å [KI₆ octahedron]", "I": "6 K at 3.50 Å"}, "lowest_mixture_of_other_formulas": [{"formula": "K6I5", "space_group": "C2/m", "share_of_atoms": 0.786, "formation_energy_eV_per_atom": -1.5, "structure_is_from": "Alexandria"}, {"formula": "KI2", "space_group": "C2/m", "share_of_atoms": 0.214, "formation_energy_eV_per_atom": -1.115, "structure_is_by_analogy": true}], "energy_above_that_mixture_meV_per_atom": -277}, "measured": ["Measured at an unlisted temperature: a = 7.066 Å (Wyckoff, Crystal Structures, volume 1, 1963; COD 9008654). The relaxed volume is 2.6% smaller.", "The measured enthalpy of formation is −1.698 eV per atom, at 298 K, taken here to be of the form with space group Fm-3m (quoted by Brewer, UCRL-9952, 1961).", "The measured band gap is 6.2 eV, at 10 K, by optical absorption, taken here to be of the form with space group Fm-3m (quoted by Bhandari, Optics, 2020).", "The measured optical gap is 5.8 eV, at an unstated temperature, from the lowest absorption peak, taken here to be of the form with space group Fm-3m (quoted by Onishi and Fu, arXiv:2406.06783, 2024).", "The measured bulk modulus is 12.2 GPa (quoted by Toher et al., arXiv:1611.05714, 2016).", "The measured isotropic shear modulus is 5.96 GPa (quoted by Toher et al., arXiv:1611.05714, 2016).", "The measured isotropic Poisson's ratio is 0.29 (quoted by Toher et al., arXiv:1611.05714, 2016).", "The measured longitudinal speed of sound is 2.62 km/s, at 298 K (quoted by Sanditov, Physics of the Solid State, 2022).", "The measured Debye temperature is 129 K, with the constants extrapolated from 80 K, from the elastic constants, on a single crystal (Norwood and Briscoe, Physical Review, 1958).", "The measured melting point is 954 K (quoted by Sangster and Pelton, Journal of Physical and Chemical Reference Data, 1987).", "The measured heat capacity is 26.4 J/(K·mol of atoms), at 300 K (quoted by Nath et al., arXiv:1603.06924, 2016).", "The measured standard entropy is 53.15 J/(K·mol of atoms), at 298 K (quoted by the CRC Handbook of Chemistry and Physics, 2000).", "The measured linear thermal expansion is 40.8 × 10⁻⁶/K, at room temperature (quoted by Li, Journal of Physical and Chemical Reference Data, 1976).", "The measured thermal conductivity of the lattice is 2.6 W/(m K), at 300 K (quoted by Toher et al., arXiv:1407.7789, 2014).", "The measured highest infrared-active phonon that isn't an LO mode is 101 cm⁻¹, at room temperature, by far-infrared transmission, on a film (Fuller, thesis, 1965).", "The measured static permittivity is 4.68, at 4.2 K (quoted by Li, Journal of Physical and Chemical Reference Data, 1976).", "The measured electronic permittivity is 2.62 (quoted by Onishi and Fu, arXiv:2406.06783, 2024).", "The measured refractive index is 1.631, for light of 1,770 nm, at 311 K (quoted by Durvasula and Murarka, GACIAC HB-84-01, 1984).", "The measured first step of the 4f–5d absorption, at the band's low-energy edge, of dilute Eu²⁺ in this crystal is 3.07 eV (assessed by Dorenbos, Journal of Materials Chemistry C, 2023).", "The measured Stokes shift of dilute Eu²⁺ in this crystal is 0.2 eV (assessed by Dorenbos, Journal of Materials Chemistry C, 2023).", "The measured 5d–4f emission of dilute Eu²⁺ in this crystal is 2.87 eV, from the absorption and Stokes shift (assessed by Dorenbos, Journal of Materials Chemistry C, 2023).", "The measured elastic constants are C₁₁ = 27.1 GPa, C₁₂ = 4.5 GPa and C₄₄ = 3.64 GPa, by ultrasonic pulses (quoted by Rekab-Djabri et al., East European Journal of Physics, 2025).", "A measured enthalpy of formation is usually for about 298 K, and from the elements in their standard states. It includes zero-point motion and the heat that the compound and its elements take up from 0 K, which a calculated formation energy leaves out.", "A measured gap includes the effects of vibrations and of spin–orbit coupling, which usually narrow it, and an optical one is lower again by the exciton's binding. Where the gap is indirect, a value that isn't said to be direct or indirect may be the lowest direct gap.", "Measured: band gap 6.3 eV (direct).", "Measured: band gap 6.32 eV (from Wannier series limit, n=1 and 2 lines, optical exciton series).", "Measured: band gap 6.3 eV (rocksalt, 80 K, direct, Γ15(3/2)-Γ1 interband threshold, optical absorption).", "Measured: band gap 6.0 eV (rocksalt).", "Measured: cohesive energy 527 kJ/mol (heats of formation).", "Measured: cohesive energy 2.7 eV per atom.", "Measured: cohesive energy 2.71 eV per atom (NaCl structure).", "Measured: density 3.12 g/cm³ (cubic, 298 K).", "Measured: density 3.13 g/cm³ (cubic, specific gravity).", "Measured: density 3.12 g/cm³ (293 to 298 K).", "Measured: formation enthalpy -327.9 kJ/mol (compiled standard enthalpy).", "Measured: formation enthalpy -327.65 kJ/mol (298 K).", "Measured: formation enthalpy -78.3 kcal/mol (NaCl type, 298 K).", "Measured: volume 43.78 Å³/atom (diffraction)."], "structure": {"cell": {"a": 7.005}, "sites": [["K", "4a", 0, 0, 0], ["I", "4b", 0.5, 0.5, 0.5]], "relaxed_in": "r²SCAN+rVV10", "before_relaxation": {"source": "a measured one from the Crystallography Open Database", "space_group": "Fm-3m", "cell": {"a": 7.066}, "sites": [["K", "4a", 0, 0, 0], ["I", "4b", 0.5, 0.5, 0.5]]}}, "notes_on_the_results": {"notes": ["Only estimates put some other structures of this formula higher, so one may still be lower. They rest partly on a stored DFT result in our DFT code's r²SCAN, shifted by a fit to the scale of our DFT code's r²SCAN+rVV10, and partly on structures that a learned potential relaxed, and DFT didn't. The nearest are in space groups Cmcm, P6_3/mmc and Pm-3m, and are estimated to lie about 20, 20 and 50 meV per atom higher.", "The relaxed crystal is itself among the listed phases, one from the Materials Project, and the Materials Project or the COD lists a sample in its space group.", "No moments survive from a start with parallel spins.", "The band gap is direct, at Γ."]}, "run_times": {"relaxation_and_ground_state": ["The learned potential PET-MAD, first guess at the structure, which DFT may not use (2 atoms): 10 s on 4 vCPUs (Intel Xeon).", "Our DFT code, r²SCAN+rVV10 single point, 2 runs (2 atoms): 4 s (4×4×4 k-mesh) and 5 s (5×5×5 k-mesh, spin-polarised) on 4 vCPUs (AMD EPYC).", "Our DFT code, r²SCAN+rVV10 relaxation, 2 runs (2 atoms): 3 s (432 k-points, 2 steps) and 5 s (5×5×5 k-mesh, 5 steps) on 4 vCPUs (AMD EPYC).", "Our DFT code, r²SCAN+rVV10 single point with band energies, 2 runs (2 atoms, 5×5×5 k-mesh): 4 s (bands at 47 k-points) and 4 s (bands at 2 k-points) on 4 vCPUs (AMD EPYC).", "Our DFT code, r²SCAN+rVV10+SOC single point with band energies, 2 runs (2 atoms, 4×4×4 k-mesh): 4 s (bands at 7 k-points) and 4 s (with a search for the band edges over many further k-points) on 4 vCPUs (AMD EPYC).", "Together these used 2.9 vCPU-minutes."]}}